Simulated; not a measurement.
{"formula": "FrNiVF6", "space_group": "Imma", "property": "band gap", "method": {"name": "HSE06, without phonons or spin–orbit coupling, but for the values that name the coupling", "program": "dft", "known_error": "In our tests on 44 magnetic insulators of 3d metals, HSE06 missed the measured gap, mostly an edge of absorption, by 0.7 eV on average, and was usually too wide."}, "notes": ["Excitations within a partly filled d shell can absorb light far below this gap.", "That is with the moments along c, and is only an estimate, since a magnet's band edges may be other states in the two methods.", "Coordinates of k are in the reciprocal axes of the conventional cell.", "The remaining notes are on the crystal's structure and ground state.", "Nearly all the compounds of Fr from which the hull is built are copies of like elements' compounds, so a missing competing phase is likelier than usual.", "r²SCAN+U can choose the wrong magnetic order, or give one to a crystal that really has none."], "values": {"band_gap_eV": 3.71, "gap_type": "indirect, but nearly direct", "valence_top_at": "Γ", "conduction_bottom_at": "zone-boundary point k = (0, 0, 1)", "least_direct_gap_eV": 3.73, "least_direct_gap_at": "Γ", "band_gap_with_spin_orbit_eV": 3.71, "sizes_of_the_largest_moments_within_atomic_spheres_μB": {"Ni": 1.76, "V": 1.53}}, "structure": {"cell": {"a": 7.305, "b": 7.461, "c": 10.383}, "sites": [["Fr", "4e", 0, 0.25, 0.6205], ["Ni", "4c", 0.25, 0.25, 0.25], ["V", "4a", 0, 0, 0], ["F", "4e", 0, 0.25, 0.3214], ["F", "4e", 0, 0.25, 0.9324], ["F", "16j", 0.1873, 0.0545, 0.1229]], "relaxed_in": "r²SCAN+U (U = 2.4 eV on Ni and 1 eV on V)", "starting_structure": "a guess, made by putting other elements into another crystal's structure, with its cell estimated from like compounds, by learned potentials and a fit to DFT's volumes"}, "ground_state": {"method": "r²SCAN+U", "program": "dft", "energy_above_hull_meV_per_atom": 0, "band_gap_eV": 1.91, "band_gap_with_spin_orbit_eV": 1.91, "magnetic_order": "antiferromagnetic"}, "notes_on_the_results": {"notes": ["Spin–orbit coupling doesn't change the gap in r²SCAN+U on this structure, and so is taken not to change HSE06's."]}, "run_times": {"this_property": ["HSE06 single point with band energies (18 atoms, 3×3×3 k-mesh, bands at 6 k-points, spin-polarised): 1.7 min on 32 vCPUs (Intel Xeon)."]}}